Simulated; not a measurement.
{"formula": "RbAgIrF6", "space_group": "C2", "property": "magnetic ground state among collinear orders", "method": {"name": "r²SCAN", "program": "The DFT code, and the DFT code for spin–orbit coupling, in r²SCAN's locally collinear form", "known_error": "On insulators without a U in our tests, it told rightly whether a magnet has a net moment or is an antiferromagnet in 124 of 135, missed measured ordered moments by 0.4 μB on average, and gave an order to 9 of 22 that really have none. Its competing phases and elements may have used any of our builds. Put on one zero, their energies agreed within 0.13 meV per atom in nine of ten, but about one magnetic run in fifty ended in another state."}, "notes": ["The moments are spins alone, and a site's is that within a sphere whose radius is about 0.4 of its atom's shortest bond. That holds only a third to three quarters of a 4d or 5d ion's spin.", "A label such as F1 counts that element's sites, in the structure's order.", "The values with spin–orbit coupling rest on a further run, with no atom moved and the spins started along c. All the others leave it out.", "The magnetic orders were compared without spin–orbit coupling, which is strong on Ir, and can change which is lowest."], "caution": "Some of these results are doubtful; see the notes after them.", "values": {"magnetic_order": "ferromagnetic", "kind_of_order_is_decided_in_this_method": true, "net_moment_μB_per_formula_unit": 1.0, "magnetisation_T": 0.067, "site_moments_μB": {"Ir": 0.51, "F1": 0.05, "F2": 0.06}, "with_spin_orbit": {"sizes_of_spin_moments_μB": {"Ir": 0.03}, "net_spin_moment_μB_per_formula_unit": 0.05}, "without_it_on_the_same_k_points": {"sizes_of_spin_moments_μB": {"Ir": 0.51}, "net_spin_moment_μB_per_formula_unit": 1.0}, "list_of_orders_from_another_structure_or_filling": [{"order": "parallel spins", "energy_meV_per_magnetic_atom": 0}, {"order": "spins opposed in none of the Ir–Ir pairs at 5.56 Å and 1/3 at 6.01 Å", "energy_meV_per_magnetic_atom": 28}, {"order": "spins opposed in none of the Ir–Ir pairs at 5.56 Å and 2/3 at 6.01 Å", "energy_meV_per_magnetic_atom": 28}, {"order": "spins opposed in all of the Ir–Ir pairs at 5.56 Å and 2/3 at 6.01 Å", "energy_meV_per_magnetic_atom": 36}]}, "structure": {"cell": {"a": 6.161, "b": 10.171, "c": 5.539, "beta": 90.59}, "sites": [["Rb", "2a", 0, 0, 0], ["Ag", "2b", 0, 0.6812, 0.5], ["Ir", "2b", 0, 0.3367, 0.5], ["F", "4c", 0.1346, 0.4744, 0.6891], ["F", "4c", 0.1413, 0.203, 0.692], ["F", "4c", 0.2368, 0.8337, 0.7032]], "relaxed_in": "r²SCAN", "starting_structure": "a calculated one from the Alexandria database"}, "ground_state": {"method": "r²SCAN", "program": "The DFT code, and the DFT code for spin–orbit coupling, in r²SCAN's locally collinear form", "energy_above_hull_meV_per_atom": 27}, "notes_on_the_results": {"notes": ["By their coarse meshes of k-points, the list's energies can be several meV off.", "The runs in the list of orders had another structure, spin state or filling of the orbitals than the ground state, so their energies don't measure the coupling of its spins.", "The crystal's relaxation began in space group P312 with 9 atoms in the primitive cell, and didn't keep that symmetry.", "This is the lowest state found from six collinear starts. The list's distances and energies, per Ir, are from rougher runs with fewer k-points, on the structure to which parallel spins first relaxed. With the two compared states relaxed and with the full k-points, the best other state (spins opposed in all of the pairs at 5.56 Å and 2/3 at 6.01 Å) lies 1.5 meV per Ir higher. The list leaves out further states, from +74 up.", "Parallel spins gain 8.3 meV per Ir by a distortion that changes the crystal's symmetry, to which an opposed order led, and the comparison allows for that.", "Without a U, the gap in r²SCAN of a compound with moments on an open d shell can be several times too narrow.", "The two runs' gaps are 0.77 eV with the coupling and 0.57 eV without it, and the gap that is given adds that change to the ground state's own. The spins' common axis was held where it started, and another may be lower in energy.", "With spin–orbit coupling, Ir's spin density can point many ways within each atom, and r²SCAN has no unique form for that. The run with it takes the locally collinear form, which follows the spin's direction at each point. The gap and Ir's spin can depend strongly on that choice, and on the code. The projected form, which is the DFT code's default and takes only the spin along one axis, tends to give narrower gaps, and the multicollinear form wider ones. None is known to be the most accurate.", "The integral of the spin density's size, whatever its direction, is 1.07 μB per formula unit with the coupling and 1.08 without it."]}}